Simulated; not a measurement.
{"formula": "C8H10FNO4", "space_group": "C2", "property": "orbital make-up of the electronic states", "method": {"name": "r²SCAN+rVV10, with Löwdin's projections of the states", "program": "our DFT code", "known_error": "In our tests on 61 crystals, our DFT code and VASP agreed within 0.05 eV on a centre and 1 point on a share nine times in ten, but another choice of orbitals often changes a share by 10 to 60% of itself, and typically moves a centre by 0.1 eV, or by 0.3 for an early metal's d and 0.7 for a metal's p."}, "notes": ["Our DFT code projects the states on free atoms' orbitals, made orthogonal by Löwdin's method, and our own script averages over energy, so counts and shares are approximate.", "A shell's centre is the mean energy of the middle 80% of its filled states, over all its element's atoms, and its marks are the means around their 10% and 90% points. Its count includes its share of the bonds, so a formally empty shell has one too.", "What a shell has below the lowest energy that is counted, as in the 2s bands of N, O and F, is left out, so its count can be short.", "Energies are from the valence-band top, and states are counted down to −12 eV. A shell may have gaps between its marks, so its centre is a mean and needn't be a level. Weight in a distant band can pull a mark far out, and the centre too.", "The shares of the highest filled and the lowest empty state are means over any states that are degenerate with them. Those within 0.3 eV can differ, since a flatter band nearby can outweigh that state.", "The rest of the states lies in shells that aren't named, such as most elements' outer s, or in no orbital, as between the atoms.", "The remaining notes are on the crystal's structure and ground state.", "In a crystal of molecules, the gap in r²SCAN+rVV10 was typically 35 to 45% narrower than by G₀W₀ in our tests."], "values": {"filled_shells": {"C 2p": {"electrons_per_atom": 2.5, "centre_eV": -4.77, "lower_mark_eV": -9.2, "upper_mark_eV": -1.4}, "H 1s": {"electrons_per_atom": 0.6, "centre_eV": -5.88, "lower_mark_eV": -9.6, "upper_mark_eV": -2.1}, "O 2p": {"electrons_per_atom": 4.7, "centre_eV": -3.06, "lower_mark_eV": -7.3, "upper_mark_eV": -0.4}, "N 2p": {"electrons_per_atom": 3.9, "centre_eV": -6.9, "lower_mark_eV": -8.8, "upper_mark_eV": -3.3}, "F 2p": {"electrons_per_atom": 5.3, "centre_eV": -4.31, "lower_mark_eV": -7.6, "upper_mark_eV": -1.9}}, "shares_within_0.3_eV_of_the_valence_band_top_percent": {"O 2p": 78, "C 2p": 15, "N 2p": 2, "H 1s": 1, "F 2p": 1, "the rest": 3}, "shares_within_0.3_eV_of_the_conduction_band_bottom_percent": {"C 2p": 57, "O 2p": 31, "H 1s": 2, "N 2p": 1, "the rest": 8}, "shares_of_the_highest_filled_state_percent": {"O 2p": 61, "C 2p": 27, "N 2p": 5, "H 1s": 1, "F 2p": 1, "the rest": 4}, "shares_of_the_lowest_empty_state_percent": {"C 2p": 54, "O 2p": 31, "H 1s": 4, "N 2p": 1, "the rest": 10}}, "structure": {"cell": {"a": 19.746, "b": 5.695, "c": 7.283, "beta": 96.31}, "sites": [["C", "4c", 0.0085, 0, 0.2642], ["C", "4c", 0.0801, 0.9226, 0.2699], ["C", "4c", 0.089, 0.702, 0.1565], ["C", "4c", 0.0985, 0.6899, 0.362], ["C", "4c", 0.1574, 0.6722, 0.083], ["C", "4c", 0.1588, 0.4213, 0.0011], ["C", "4c", 0.1732, 0.6498, 0.4171], ["C", "4c", 0.2096, 0.7186, 0.2509], ["H", "4c", 0.0484, 0.2732, 0.7808], ["H", "4c", 0.0442, 0.6286, 0.0789], ["H", "4c", 0.0609, 0.6078, 0.4381], ["H", "4c", 0.118, 0.0605, 0.2714], ["H", "4c", 0.1237, 0.8362, 0.832], ["H", "4c", 0.1714, 1.0115, 0.9849], ["H", "4c", 0.1826, 0.4673, 0.4583], ["H", "4c", 0.2091, 0.8024, 0.8711], ["H", "4c", 0.221, 0.9062, 0.261], ["H", "4c", 0.2574, 0.6255, 0.2474], ["O", "4c", 0.0008, 0.2292, 0.2394], ["O", "4c", 0.0385, 0.863, 0.7243], ["O", "4c", 0.125, 0.3898, 0.8478], ["O", "4c", 0.1926, 0.2682, 0.0967], ["N", "4c", 0.1655, 0.8407, 0.9307], ["F", "4c", 0.1985, 0.7874, 0.5702]], "relaxed_in": "r²SCAN+rVV10", "starting_structure": "a measured one from the Crystallography Open Database"}, "ground_state": {"method": "r²SCAN+rVV10", "program": "our DFT code", "energy_above_hull_meV_per_atom": 206, "magnetic_order": "none"}, "run_times": {"this_property": ["Our DFT code, r²SCAN+rVV10 single point with density of states (48 atoms, 100 k-points, 800-point k-mesh for the density of states): 2.9 min on 16 vCPUs (AMD EPYC)."]}}